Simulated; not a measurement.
{"material": "amorphous B₆₂H₃₈ at 1.888 g/cm³", "family": "covalent amorphous films", "design": {"base": "B", "second": "H", "second_percent": 38, "third": null, "third_percent": 0, "fourth": null, "fourth_percent": 0, "packing": 97}, "nominal_atomic_percent": {"B": 62.0, "H": 38.0}, "method": "One cell of this glass, which learned potentials quenched from the melt and DFT then relaxed. One cell's values scatter about the glass's. Springs hindered gas molecules from forming while it was hot, and where there is Si they also hinder any O from bonding to C or H. The density is an input. So fast a quench leaves far more dangling bonds than a real film has, and the composition may really crystallise or unmix. VASP then calculated the cells in r²SCAN+rVV10 at one k-point, without spin. A cell counts as relaxed if no force is over 0.15 eV/Å. A learned potential proposes how the ions follow a strain or a field, and directions in which it slides are pinned. That can leave one cell's modulus a fifth too high. The moduli are Voigt's averages, an upper bound. Neighbours are counted within 0.4 Å of the sum of their covalent radii but not across four-membered rings, and their means are over the atoms other than hydrogen. The mean bond length averages each kind of bond's median, and leaves out bonds to hydrogen. The formation energy is from the elements' crystals and molecules, whose runs had their own cutoff and k-meshes, with no correction. The electrons' responses are plain r²SCAN's. The spectrum is of independent electrons on a finer mesh, with the empty bands raised by HSE06's shift. The index is at 633 nm, from ε∞ in a finite field, with that spectrum's dispersion. A defect's absorption can pull a cell's index below √ε∞.", "check_against_measurements": {"summary": "Against measurements on deposited films, at their measured densities, this method's mean error, and its root-mean-square error in a change, were: Young's modulus 15% high and 31% (9 cases, and 4 with no value); index 31% high and 76% (10 cases, and 7 with no value); dielectric constant κ 4% low and 23% (13 cases, and 1 with no value). Over amorphous materials of all sorts, they were 1% high and 2% for 50 bond lengths, and 1% high and 13% for 53 coordination numbers. The index did no better than predicting no change. No formation energy or thermal conductivity was compared.", "properties": {"Young's modulus": {"bar": "missed, with an error in a change of 31%, against a bar of 22% and 143% for predicting no change", "least_change_taken_as_resolved": "37%"}, "dielectric constant κ": {"bar": "missed, with an error in a change of 23%, against a bar of 15% and 40% for predicting no change", "least_change_taken_as_resolved": "27%"}, "mean bond length": {"bar": "missed, with an error in a change of 2.7% among films, against a bar of 2% and 22% for predicting no change", "least_change_taken_as_resolved": "4%"}, "mean coordination number": {"bar": "missed, with an error in a change of 13% (15% among films), against a bar of 10% and 69% for predicting no change", "least_change_taken_as_resolved": "17%"}}, "failed": {"refractive index": "an error in a change of 76%, against a bar of 3.5% and 18% for predicting no change"}}, "atoms_in_the_cell": {"B": 83, "H": 51}, "density_g_per_cm3": 1.888, "youngs_modulus_gpa": 189.115, "mean_coordination": 6.084, "mean_bond_length_angstrom": 1.765, "formation_energy_ev_per_atom": 0.101, "pressure_gpa": 12.597, "static_dielectric_constant": 8.243, "refractive_index": 2.729, "bulk_modulus_gpa": 123.853, "shear_modulus_gpa": 75.919, "electronic_dielectric_constant": 7.203, "hse06_gap_between_levels_at_gamma_ev": 1.07, "failures": [], "structure_from_the_learned_potential": {"cubic_cell_side_angstrom": 9.414, "positions_angstrom": {"B": [[5.42, 4.736, 7.709], [3.662, 9.394, 7.678], [2.643, 6.133, 1.572], [3.035, 1.057, 3.284], [7.89, 0.799, 2.129], [0.211, 2.191, 8.948], [4.887, 6.07, 3.73], [7.002, 6.697, 6.347], [5.278, 2.036, 1.661], [4.026, 4.74, 2.915], [8.382, 4.889, 8.31], [5.3, 2.692, 4.41], [4.29, 1.052, 0.685], [2.584, 1.155, 1.423], [2.716, 2.968, 6.797], [1.365, 3.337, 9.218], [2.336, 4.396, 2.073], [2.587, 6.891, 5.311], [8.878, 6.654, 8.571], [6.537, 3.302, 1.85], [1.548, 7.255, 2.597], [6.546, 7.582, 0.786], [0.417, 0.759, 7.781], [8.091, 7.648, 7.249], [1.775, 0.906, 6.541], [5.328, 4.397, 9.37], [2.056, 2.285, 4.114], [5.505, 7.549, 8.857], [8.438, 6.03, 6.993], [2.023, 0.372, 8.158], [1.941, 4.258, 7.902], [3.07, 1.607, 7.818], [1.406, 2.377, 5.625], [8.786, 2.059, 7.49], [1.285, 3.868, 6.441], [0.465, 6.144, 3.525], [6.216, 0.344, 2.008], [6.886, 1.734, 1.167], [6.783, 4.112, 8.516], [1.868, 1.713, 9.239], [7.28, 9.145, 3.277], [1.53, 1.336, 2.814], [6.826, 3.197, 3.64], [1.031, 4.559, 3.346], [6.421, 7.933, 7.365], [1.055, 5.604, 2.018], [4.144, 7.2, 4.778], [0.172, 1.342, 6.185], [6.828, 4.655, 0.834], [7.858, 1.403, 3.801], [1.734, 0.026, 0.427], [7.376, 8.161, 8.798], [5.112, 3.315, 2.851], [8.184, 7.279, 0.699], [3.284, 7.694, 2.117], [5.236, 1.009, 4.785], [7.006, 5.032, 7.027], [2.615, 4.222, 3.762], [4.658, 1.15, 8.427], [5.523, 6.106, 0.862], [0.132, 3.702, 7.945], [4.627, 1.5, 3.251], [5.545, 9.206, 3.517], [3.295, 8.974, 1.024], [5.532, 6.448, 7.31], [6.78, 0.306, 4.747], [4.45, 8.922, 9.119], [6.672, 1.97, 5.022], [2.946, 3.086, 8.63], [7.911, 2.472, 2.378], [2.774, 8.482, 8.835], [9.294, 3.018, 6.154], [8.418, 5.591, 0.531], [1.697, 5.478, 4.709], [2.627, 3.028, 0.969], [4.582, 7.747, 3.255], [1.285, 7.36, 4.359], [4.713, 5.91, 8.728], [7.166, 6.188, 1.567], [4.418, 6.364, 2.101], [2.877, 8.018, 3.849], [4.324, 2.99, 0.336], [3.543, 5.454, 4.747]], "H": [[8.784, 8.365, 6.648], [2.172, 5.404, 8.009], [9.263, 5.855, 6.198], [1.098, 2.478, 3.144], [4.818, 3.385, 5.214], [4.778, 4.081, 6.994], [3.699, 3.126, 6.19], [0.138, 3.853, 3.586], [8.939, 1.562, 4.196], [3.939, 4.872, 5.681], [6.055, 8.644, 1.322], [0.503, 8.083, 4.87], [8.917, 7.931, 1.31], [6.935, 6.788, 5.178], [0.668, 9.056, 0.686], [4.606, 6.548, 6.607], [9.156, 0.452, 5.568], [0.622, 6.896, 8.632], [8.812, 0.332, 1.59], [0.16, 5.25, 1.114], [7.838, 8.109, 3.282], [2.451, 7.143, 6.458], [7.33, 4.178, 4.071], [7.669, 1.766, 7.638], [3.567, 6.031, 8.658], [3.08, 3.076, 4.066], [0.908, 8.099, 2.1], [2.426, 7.41, 8.535], [3.903, 8.886, 6.658], [8.561, 3.589, 5.451], [7.045, 1.604, 0.02], [6.929, 2.97, 8.375], [6.954, 2.362, 6.078], [2.526, 6.2, 0.407], [8.964, 2.029, 0.471], [2.822, 9.306, 3.971], [8.731, 6.27, 3.737], [2.194, 0.065, 5.842], [8.923, 3.005, 2.139], [7.006, 4.313, 6.092], [7.29, 9.109, 5.592], [4.745, 7.823, 5.547], [0.704, 0.543, 3.026], [4.443, 0.762, 5.613], [5.963, 8.897, 6.901], [9.274, 9.244, 8.183], [5.956, 5.695, 4.03], [5.65, 1.547, 7.935], [7.537, 9.318, 8.96], [7.256, 6.139, 2.735], [1.23, 4.991, 5.802]]}}, "structure_relaxed_by_dft": {"cubic_cell_side_angstrom": 9.414, "positions_angstrom": {"B": [[5.598, 4.979, 7.604], [3.591, 0.057, 7.644], [2.547, 6.201, 1.5], [3.077, 1.066, 3.275], [7.939, 0.819, 2.086], [0.214, 2.229, 8.966], [4.904, 6.071, 3.659], [6.767, 6.474, 6.484], [5.343, 2.102, 1.656], [4.07, 4.683, 2.948], [8.514, 4.895, 8.241], [5.392, 2.69, 4.471], [4.305, 1.041, 0.725], [2.562, 1.152, 1.462], [2.852, 3.177, 6.897], [1.409, 3.368, 9.254], [2.348, 4.415, 2.024], [2.598, 6.914, 5.275], [8.892, 6.645, 8.494], [6.631, 3.333, 1.909], [1.467, 7.24, 2.585], [6.518, 7.593, 0.73], [0.313, 0.692, 7.822], [7.952, 7.614, 7.235], [1.665, 0.679, 6.621], [5.399, 4.442, 9.318], [2.09, 2.237, 4.2], [5.413, 7.631, 8.86], [8.422, 6.049, 6.929], [1.933, 0.408, 8.237], [2.035, 4.35, 7.941], [2.931, 1.641, 7.723], [1.56, 2.266, 5.779], [8.784, 2.057, 7.541], [1.34, 3.87, 6.484], [0.431, 6.115, 3.505], [6.245, 0.369, 1.937], [6.941, 1.796, 1.143], [6.884, 4.185, 8.552], [1.856, 1.723, 9.349], [7.282, 9.126, 3.196], [1.52, 1.254, 2.926], [6.896, 3.181, 3.675], [1.041, 4.521, 3.355], [6.305, 7.933, 7.336], [1.019, 5.572, 1.995], [4.176, 7.161, 4.753], [0.149, 1.322, 6.223], [6.794, 4.675, 0.906], [7.914, 1.336, 3.765], [1.693, 0.001, 0.487], [7.252, 8.225, 8.755], [5.167, 3.306, 2.903], [8.153, 7.314, 0.573], [3.215, 7.681, 2.121], [5.284, 0.97, 4.759], [7.256, 4.835, 7.032], [2.639, 4.234, 3.75], [4.582, 1.303, 8.395], [5.505, 6.118, 0.891], [0.237, 3.718, 7.896], [4.653, 1.56, 3.26], [5.55, 9.193, 3.463], [3.283, 8.971, 1.034], [5.196, 6.684, 7.414], [6.829, 0.247, 4.693], [4.403, 9.012, 9.133], [6.743, 1.898, 5.01], [3.101, 3.106, 8.612], [7.976, 2.467, 2.407], [2.756, 8.511, 8.843], [9.39, 2.98, 6.162], [8.328, 5.595, 0.419], [1.694, 5.485, 4.687], [2.734, 2.961, 0.92], [4.544, 7.749, 3.204], [1.254, 7.304, 4.369], [4.702, 5.89, 8.767], [7.15, 6.223, 1.52], [4.343, 6.326, 2.058], [2.877, 7.988, 3.854], [4.439, 2.934, 0.286], [3.597, 5.462, 4.729]], "H": [[8.595, 8.373, 6.617], [2.121, 5.517, 8.004], [9.202, 5.996, 6.055], [1.067, 2.384, 3.264], [4.922, 3.429, 5.244], [4.999, 4.276, 6.895], [3.845, 3.233, 6.3], [0.178, 3.789, 3.649], [8.988, 1.413, 4.17], [3.952, 4.898, 5.689], [6.064, 8.717, 1.244], [0.457, 8.018, 4.88], [8.88, 7.925, 1.235], [6.645, 6.51, 5.315], [0.649, 8.971, 0.697], [4.177, 6.905, 6.912], [9.124, 0.477, 5.551], [0.623, 6.931, 8.57], [8.856, 0.368, 1.519], [0.112, 5.261, 1.116], [7.772, 8.06, 3.096], [2.438, 7.154, 6.422], [7.381, 4.177, 4.117], [7.655, 1.798, 7.676], [3.552, 5.815, 8.81], [3.081, 3.102, 4.131], [0.811, 8.101, 2.15], [2.468, 7.445, 8.463], [3.892, 8.941, 6.654], [8.761, 3.532, 5.346], [7.095, 1.677, 9.409], [6.914, 3.026, 8.476], [7.079, 2.229, 6.069], [2.305, 6.336, 0.362], [8.93, 2.247, 0.482], [2.863, 9.27, 4.015], [8.694, 6.217, 3.717], [1.983, 9.181, 5.961], [9.008, 2.989, 2.16], [7.275, 4.007, 6.207], [7.325, 8.97, 5.487], [4.854, 7.703, 5.514], [0.757, 0.4, 3.155], [4.451, 0.709, 5.547], [5.947, 8.919, 6.811], [9.162, 9.2, 8.26], [5.999, 5.704, 3.854], [5.555, 1.658, 7.823], [7.396, 9.385, 8.886], [7.336, 6.22, 2.672], [1.221, 4.996, 5.81]]}}, "run_times": ["melt and quenches on learned NEPs in LAMMPS, and an anneal on PET-MAD-S 1.6, 6 runs (134 to 138 atoms): 7,323 to 7,818 s each on 4 vCPUs (AMD EPYC).", "r²SCAN+rVV10 relaxation in VASP, 4 runs (134 to 136 atoms): 365 to 739 s each on 16 vCPUs (AMD EPYC, Intel Xeon).", "r²SCAN response to a field in VASP, 3 runs (134 atoms): 413 to 841 s each on 16 vCPUs (AMD EPYC, Intel Xeon).", "r²SCAN+rVV10 force constants in VASP, 3 runs (134 atoms): 504 to 697 s each on 16 vCPUs (AMD EPYC, Intel Xeon).", "r²SCAN+rVV10 elastic constants in VASP, 4 runs (134 to 136 atoms): 648 to 897 s each on 16 vCPUs (AMD EPYC).", "HSE06 levels in VASP, 3 runs (134 atoms): 47 to 48 s each on 16 vCPUs (AMD EPYC, Intel Xeon).", "r²SCAN optical spectrum in VASP, 3 runs (134 atoms): 174 to 191 s each on 16 vCPUs (AMD EPYC, Intel Xeon)."]}